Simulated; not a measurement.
{"formula": "K2Y2ZrSe6", "space_group": "C2/m", "property": "Bader charges", "method": {"name": "r²SCAN+rVV10, with Bader's analysis of the density", "program": "our DFT code", "known_error": "In our tests on over 100 crystals, our DFT code's and VASP's mean charges of an element differed by 0.01 e in the median, and by about 0.3 e at most, in perchlorates, where our DFT code's match a calculation with all the electrons."}, "notes": ["A Bader charge is not an oxidation state: in a salt it's usually smaller, and in an alloy it also counts how the atoms share the space.", "Our own script averages the atoms' charges, and gives any maximum of the density on a bond between two like atoms of a non-metal or metalloid to those atoms.", "The remaining notes are on the crystal's structure and ground state.", "The gap in r²SCAN+rVV10 is typically 20 to 30% too narrow, by our tests."], "structure": {"cell": {"a": 7.032, "b": 12.095, "c": 8.05, "beta": 107.37}, "sites": [["K", "4g", 0, 0.1706, 0], ["Y", "4h", 0, 0.3331, 0.5], ["Zr", "2c", 0, 0, 0.5], ["Se", "4i", 0.2487, 0, 0.2982], ["Se", "8j", 0.2296, 0.1586, 0.7033]], "relaxed_in": "r²SCAN+rVV10", "starting_structure": "a calculated one from the Alexandria database"}, "values": {"mean_charges_e": {"K": 0.81, "Y": 1.96, "Zr": 2.1, "Se": -1.27}, "mean_basin_volumes_Å3": {"K": 21.9, "Y": 15.0, "Zr": 13.6, "Se": 38.7}}, "ground_state": {"method": "r²SCAN+rVV10", "program": "our DFT code", "energy_above_hull_meV_per_atom": 12, "magnetic_order": "none"}, "notes_on_the_results": {"notes": ["The basins leave out 2% of the cell, where the density is under 0.001 electrons per bohr³."]}, "run_times": {"this_property": ["Our DFT code, r²SCAN+rVV10 single point with Bader charges (11 atoms, 108 k-points): 14 s on 16 vCPUs (Intel Xeon)."]}}